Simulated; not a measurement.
{"formula": "LaYInAl", "space_group": "P4mm", "property": "plasma frequency and Fermi velocity", "method": {"name": "r²SCAN", "program": "The DFT code and BoltzTraP2 26.3.1", "known_error": "In our tests on 28 metals, its plasma frequencies missed the measured ones by 13% in the median and were mostly too high, most of all in the magnets Fe and FeSn, at 1.7 and 2.6 times the measured."}, "notes": ["BoltzTraP2 interpolated the bands from 450 irreducible k-points. The sums over the Fermi surface are at 300 K, without spin–orbit coupling. The plasma frequency is Drude's, unscreened. All electrons are taken to have one mean free path λ, which isn't calculated. Correlations that make electrons heavier are left out."], "structure": {"cell": {"a": 3.771, "c": 7.626}, "sites": [["La", "1a", 0, 0, 0], ["Y", "1a", 0, 0, 0.4811], ["In", "1b", 0.5, 0.5, 0.7164], ["Al", "1b", 0.5, 0.5, 0.2617]], "relaxed_in": "r²SCAN", "starting_structure": "a calculated one from the Alexandria database"}, "values": {"plasma_frequency_eV": 3.58, "rms_fermi_velocity_1e5_m_per_s": 5.06, "resistivity_times_mean_free_path_1e-16_ohm_m2": 22.0, "lowest_plasma_frequency_eV": 3.18, "highest_plasma_frequency_eV": 3.76, "resistivity_times_mean_free_path_along_best_axis_1e-16_ohm_m2": 20.4, "resistivity_times_mean_free_path_along_worst_axis_1e-16_ohm_m2": 26.1}, "ground_state": {"method": "r²SCAN", "program": "dft", "energy_above_hull_meV_per_atom": 65, "magnetic_order": "none"}, "notes_on_the_results": {"notes": ["The plasma frequency is 3.76 eV in the ab plane and 3.18 along c, with a root mean square of 3.58. On their own k-mesh, these sums have 0.52 states per eV and atom at the Fermi level.", "The resistivity times λ is 20.4 × 10⁻¹⁶ Ω m² in the ab plane and 26.1 along c, with a harmonic mean of 22.0."]}, "run_times": {"this_property": ["r²SCAN single point with band energies, 5 runs (4 atoms, 432 k-points): from 10 s (bands at 75 k-points) to 21 s (bands at 320 k-points) on 4 vCPUs (AMD EPYC), summing to 82 s.", "BoltzTraP2, band interpolation and Boltzmann transport, 3 runs (4 atoms, 4 bands): from 7 s (192 irreducible k-points) to 10 s (450 irreducible k-points) on 4 vCPUs (AMD EPYC), summing to 25 s.", "Together these used 7.1 vCPU-minutes."]}}